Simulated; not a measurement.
{"formula": "HfCu8In3", "space_group": "R3m", "property": "Bader charges", "method": {"name": "r²SCAN, with Bader's analysis of the density", "program": "our DFT code", "known_error": "In our tests on over 100 crystals, our DFT code's and VASP's mean charges of an element differed by 0.01 e in the median, and by about 0.3 e at most, in perchlorates, where our DFT code's match a calculation with all the electrons."}, "notes": ["Sites are numbered by element in the order of the structure's list, and are given only where an element's atoms differ by 0.05 e or more.", "A Bader charge is not an oxidation state: in a salt it's usually smaller, and in an alloy it also counts how the atoms share the space.", "Our own script averages the atoms' charges, and gives any maximum of the density on a bond between two like atoms of a non-metal or metalloid to those atoms.", "Electrons between the atoms, as in an electride, count as an atom's unless the density has a maximum there.", "The values leave out spin–orbit coupling."], "structure": {"cell": {"a": 4.967, "c": 24.442}, "sites": [["Hf", "3a", 0, 0, 0], ["Cu", "3a", 0, 0, 0.1874], ["Cu", "3a", 0, 0, 0.6872], ["Cu", "9b", 0.1664, 0.8336, 0.2713], ["Cu", "9b", 0.1672, 0.8328, 0.7702], ["In", "3a", 0, 0, 0.3748], ["In", "3a", 0, 0, 0.4995], ["In", "3a", 0, 0, 0.8758]], "relaxed_in": "r²SCAN", "starting_structure": "a calculated one from the Alexandria database"}, "values": {"mean_charges_e": {"Hf": 1.58, "Cu": -0.29, "In": 0.25}, "charges_of_unlike_sites_e": {"Cu1": -0.19, "Cu2": -0.39, "Cu3": -0.33, "Cu4": -0.26, "In1": 0.13, "In2": 0.38, "In3": 0.24}, "mean_basin_volumes_Å3": {"Hf": 14.4, "Cu": 13.2, "In": 18.0}}, "ground_state": {"method": "r²SCAN", "program": "our DFT code", "energy_above_hull_meV_per_atom": 0, "magnetic_order": "none"}, "run_times": {"this_property": ["Our DFT code, r²SCAN single point with Bader charges (12 atoms, 500 k-points): 69 s on 4 vCPUs (AMD EPYC)."]}}